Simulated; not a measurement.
{"formula": "MgPSeS2", "space_group": "C2/m", "property": "point defect", "of": {"defect": "S vacancy"}, "method": {"name": "HSE06 supercell at one k-point, with the atoms held where r²SCAN+rVV10 left them after a search in PBEsol, and corrected for its size", "program": "VASP 6.6.1, with our DFT code for the band gap and the permittivities, and pydefect 0.10.1 for the correction", "known_error": "Seven anion vacancies' levels were 0.5 eV from measured ones on average."}, "notes": ["Charges from +2 to −2 were calculated, in a supercell of 50 atoms whose images lie 10.6 Å apart. There, at one mean-value k-point, away from Γ, VASP relaxed nine defect structures with PBEsol, and then, with r²SCAN+rVV10, the best at each charge that the defect held. A relaxation stops, often at its first step in the second functional, once it is predicted to gain under 4 meV more in the first or 8 meV in the second, and that gain is counted. One that runs out of steps may have up to 50 meV left. The size correction (after Kumagai and Oba) uses a static permittivity of 4.5 to 9.5 by axis.", "The remaining notes are on the crystal's structure and ground state.", "The gap in r²SCAN+rVV10 is typically 20 to 30% too narrow, by our tests."], "caution": "Some of these results are doubtful; see the notes after them.", "structure": {"cell": {"a": 6.222, "b": 10.607, "c": 6.987, "beta": 106.26}, "sites": [["Mg", "4g", 0, 0.1696, 0], ["P", "4i", 0.4397, 0, 0.836], ["Se", "4i", 0.2545, 0, 0.2606], ["S", "8j", 0.2409, 0.3385, 0.239]], "relaxed_in": "r²SCAN+rVV10", "starting_structure": "a calculated one from the Open Quantum Materials Database"}, "values": {"host_band_gap_eV": 3.45, "stable_charges": [1, 0, -1, -2], "transition_levels": [{"charges": "+1/0", "above_valence_band_eV": 0.29, "below_conduction_band_eV": 3.16}, {"charges": "0/-1", "above_valence_band_eV": 3.16, "below_conduction_band_eV": 0.29}, {"charges": "-1/-2", "above_valence_band_eV": 3.28, "below_conduction_band_eV": 0.17}]}, "ground_state": {"method": "r²SCAN+rVV10", "program": "our DFT code", "energy_above_hull_meV_per_atom": 5, "magnetic_order": "none"}, "notes_on_the_results": {"notes": ["VASP then ran HSE06 on five of the defect's structures and on the perfect cell, with the atoms held. Those are the states that were stable in r²SCAN or might become so, and the hybrid hasn't tested any other charge. The valence-band top is the perfect cell's highest level, moved by r²SCAN's step from its k-point to the true top, and the gap of 3.4 eV is HSE06's by our DFT code.", "As the Fermi level rises through the gap, the defect's charge goes from +1 to 0, then −1, then −2. (+1/0) lies 0.29 eV above the valence-band top and 3.16 eV below the conduction-band bottom. (0/−1) lies 3.16 eV above the valence-band top and 0.29 eV below the conduction-band bottom. (−1/−2) lies 3.28 eV above the valence-band top and 0.17 eV below the conduction-band bottom.", "Counting from the valence-band top, the study from r²SCAN+rVV10's energies, in the same gap, has (+1/0) at 0.38 eV; (0/−1) at 3.03 eV; (−1/−2) at 3.26 eV.", "At a charge of 0, its nearest P (at first 2.03 Å away) moves about 0.25 Å inwards. At a charge of −1, with one unpaired electron and 77% of the atoms' spin on one Se, one P and one S, its nearest P (at first 2.03 Å away) moves about 0.15 Å inwards. At a charge of +1, with one unpaired electron and 76% of the atoms' spin on one P, one Se and one S, its nearest P (at first 2.03 Å away) moves about 0.1 Å outwards. At a charge of −2, its nearest P (at first 2.03 Å away) moves about 0.2 Å inwards.", "That near the conduction-band bottom, and at so high a charge, (−1/−2) may not lie in the gap at all, given the error of the correction for the cell's size.", "The charge −1 is stable by only 0.06 eV, which is within this method's error, so it may not be stable at all. In the study in r²SCAN, the last electron at a charge of −1 and −2 is bound hardly more deeply, if at all, than one that traps itself in the perfect crystal, which gains 0.42 eV with its self-interaction avoided. So it may belong or pass to the host, and those charges may not be stable. HSE06 often makes so wide a gap too narrow, by a few tenths of an eV or, in the widest, by over 2 eV, so levels may lie further from one edge or both than is given, and one just inside the true gap may be missed."]}, "run_times": {"this_property": ["Our DFT code, r²SCAN single point, 2 runs (10 atoms): 9 s (45 k-points) and 19 s (180 k-points) on 4 vCPUs (AMD EPYC).", "Our DFT code, r²SCAN single point with band energies (10 atoms, 45 k-points, bands at 99 k-points): 7 s on 16 vCPUs (AMD EPYC).", "Our DFT code, r²SCAN single point with band energies, 2 runs (10 atoms, 45 k-points): 10 s (bands at 11 k-points) and 13 s (bands at 33 k-points) on 4 vCPUs (AMD EPYC).", "Our DFT code, HSE06 single point with band energies (10 atoms, 45 k-points, bands at 3 k-points): 38 s on 16 vCPUs (AMD EPYC).", "Our DFT code, r²SCAN single point with band energies (10 atoms, 100 k-points, bands at 4 k-points): 13 s on 4 vCPUs (Intel Xeon).", "Our DFT code, r²SCAN DFPT Γ-point phonons, permittivity and Born charges with their ground state (10 atoms, 84 k-points, further k-points of its own for the field's response): 57 s on 16 vCPUs (Intel Xeon).", "pydefect, finite-size charge corrections, 16 runs: 2 to 3 s each on 4 vCPUs, summing to 36 s.", "Its runs, timed or not, include those on the perfect crystal, and the semilocal search for the defect's structures."]}}